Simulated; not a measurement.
{"formula": "C10H7NO2", "space_group": "P-1", "property": "effective masses", "method": {"name": "r²SCAN+rVV10 without spin–orbit coupling or phonons, as the bare bands' conductivity masses, averaged over each edge's carriers at 300 K", "program": "The DFT code and BoltzTraP2 26.3.1"}, "notes": ["A carrier's mass is the harmonic mean over directions.", "The distance to the next band is the least at one k-point, among the states within 0.1 eV of the edge.", "A density-of-states mass gives the effective density of states at 300 K, and can lie under the conductivity mass where a band isn't parabolic.", "Coordinates of k are in the reciprocal axes of the conventional cell."], "caution": "The crystal's structure or ground state is in some doubt; see the notes after the results.", "values": {"electron_mass_mₑ": 5.9, "electron_masses_by_direction_mₑ": {"at 13° from a": 3.6, "at 23° from the normal to the ac plane": 6.8, "at 16° from the normal to the ab plane": 12}, "electron_density_of_states_mass_mₑ": 5.6, "effective_density_of_conduction_states_at_300_K_per_cm3": 3.3e+20, "conduction_bottom_at": "zone-boundary point k = (0, 0.5, 0)", "distance_to_the_next_conduction_band_eV": 0.08, "hole_mass_mₑ": 7.3, "hole_masses_by_direction_mₑ": {"at 12° from b": 5.2, "at 13° from the normal to the bc plane": 5.8, "at 5° from the normal to the ab plane": 21}, "hole_density_of_states_mass_mₑ": 6.4, "effective_density_of_valence_states_at_300_K_per_cm3": 4e+20, "valence_top_at": "zone-boundary point k = (0.5, 0, 0)", "distance_to_the_next_valence_band_eV": 0.14}, "structure": {"cell": {"a": 5.388, "b": 7.044, "c": 10.239, "alpha": 85.42, "beta": 83.71, "gamma": 81.76}, "sites": [["C", "2i", 0.0163, 0.3319, 0.1427], ["C", "2i", 0.0418, 0.2706, 0.3781], ["C", "2i", 0.0813, 0.8244, 0.1912], ["C", "2i", 0.1342, 0.1642, 0.6119], ["C", "2i", 0.1499, 0.2551, 0.2471], ["C", "2i", 0.1775, 0.0788, 0.8145], ["C", "2i", 0.1928, 0.1833, 0.48], ["C", "2i", 0.2043, 0.632, 0.5994], ["C", "2i", 0.2268, 0.5719, 0.8334], ["C", "2i", 0.3348, 0.553, 0.7044], ["H", "2i", 0.1003, 0.3153, 0.0426], ["H", "2i", 0.2562, 0.0159, 0.9035], ["H", "2i", 0.2916, 0.619, 0.4997], ["H", "2i", 0.3389, 0.179, 0.2297], ["H", "2i", 0.3345, 0.5136, 0.9143], ["H", "2i", 0.3821, 0.1187, 0.4471], ["H", "2i", 0.5232, 0.4762, 0.6873], ["O", "2i", 0.0961, 0.7712, 0.3241], ["O", "2i", 0.2572, 0.791, 0.1091], ["N", "2i", 0.2985, 0.0736, 0.6979]], "relaxed_in": "r²SCAN+rVV10", "starting_structure": "a measured one from the Crystallography Open Database"}, "ground_state": {"method": "r²SCAN+rVV10", "program": "dft", "energy_above_hull_meV_per_atom": 269, "magnetic_order": "none"}, "notes_on_the_results": {"notes": ["The remaining notes are on the crystal's structure and ground state.", "Its volume ends 7% smaller than in the measured structure from which it began. The calculation leaves out thermal and zero-point expansion.", "In our tests on crystals of molecules, so narrow a gap in r²SCAN+rVV10 was typically 25 to 40% narrower than HSE06's, which may itself be too narrow."], "on_the_method": {"known_error": "We have no test on crystals of molecules or on bands as narrow as its electrons' and holes', whose masses depend strongly on the functional, and whose real carriers often hop as small polarons."}}, "run_times": {"this_property": ["r²SCAN+rVV10 single point with band energies, 4 runs (40 atoms, 30 k-points): from 12 s (bands at 71 k-points) to 28 s (bands at 304 k-points) on 16 vCPUs, summing to 79 s.", "BoltzTraP2, band interpolation and Boltzmann transport (40 atoms, 4 bands, 335 irreducible k-points): 3 s on 4 vCPUs (AMD EPYC).", "Together these used 21 vCPU-minutes."]}}